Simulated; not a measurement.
{"material": "amorphous SiO₂/largely crystalline HfO₂ with an oxide layer of 50% Eu and 50% Lu, at 10.9×10¹⁴ cations/cm²", "family": "thinner and thicker dipole layers between amorphous silica and largely crystalline hafnia", "design": {"dopant": "Eu", "codopant": "Lu", "share": 50, "cations": 12}, "added_cations_1e14_per_cm2": {"Eu": 5.44, "Lu": 5.44}, "method": "Learned potentials made this structure. NEP89 quenched the two films, and PET-MAD relaxed them, and then, with every mass set to 25 u, melted the middle of the stack at 5000 K, held it at 3200 K for 4.5 ps, cooled it to 1400 K in 9 ps and then to 100 K, and relaxed it. r²SCAN in VASP at 420 eV (PAW, Γ point, dipole correction) then relaxed it for up to 12 steps, towards 0.12 eV/Å. Atoms tagged 0 stayed where the potentials put them, and those tagged 2 moved as one body. A threshold shift is the vacuum step of a blank, which is the same stack with a layer of HfO₂, less this stack's. The learned potential is poor for open 4f shells, so it melted Y in place of Eu, and only the DFT relaxation tells the two apart. There Eu is trivalent, with its 4f electrons held in the core, so their levels are left out of the gap. Our DFT code has no PAW file of Eu, Gd or Yb with 4f in the core, so VASP calculated these cells. The undoped ones are our DFT code's. The blank's layer has as many cations as this one. What HSE06 adds to the blank is taken from a blank with eight. No cell was tested for whether bonds still join the silica to the hafnia.", "check_against_measurements": "At this dose the method failed its check. With La, Al and Y, mean shifts from the blank were 0.37 V off, where predicting no shift gives 0.29, though the three came out in the measured order. From the stack with no layer, which wasn't the check's zero, they were 0.20 V off. The measured values were interpolated or scaled from other doses, and the other elements and quantities are unchecked at this one. No measured shift was compared for Eu. No measured shift was compared for Lu.", "limits": "There is no silicon channel, gate metal or fixed charge, and the layer was put at the interface by hand. The potentials have no explicit long-range electrostatics. PET-MAD's energies favour large dipoles more than r²SCAN's do, so it probably exaggerates differences between layers. The slab's free faces can set its gap. The melt's height is fixed by an assumed volume for each oxide, which the added thickness mostly repeats.", "note": "This is one small glass. Its step scatters from glass to glass by 0.6 to 1.2 V, depending on the layer, so only the mean of many is a prediction. A state's shares are of its weight inside VASP's PAW spheres, and another division would give other shares.", "zero_of_the_shifts": "The blank only adds HfO₂ to HfO₂, which should shift nothing, yet its vacuum step lies 0.41 ± 0.05 V from that of the stack with no layer, for an unknown cause. So the zero of these shifts is unsure by about that much, and those from the blank were mostly more negative than the measured ones.", "threshold_shift_of_all_cells_V": {"mean": -0.545, "standard_error": 0.083, "cells": 128, "mean_from_the_stack_with_no_layer": -0.135}, "r2SCAN": {"vacuum_step_hafnia_less_silica_eV": -1.22, "slab_gap_eV": 3.687, "highest_filled_state_shares": {"O": 0.97, "Si": 0.01, "Hf": 0.0, "Lu": 0.0, "Eu": 0.01}, "lowest_empty_state_shares": {"O": 0.14, "Si": 0.0, "Hf": 0.86, "Lu": 0.0, "Eu": 0.0}, "threshold_shift_V": -0.305, "largest_force_left_eV_per_angstrom": 0.195, "dopants": {"Eu": {"effective_coordination_number": 5.16, "oxygen_bond_angstrom": 2.29, "share_of_its_oxygens_on_Si": 0.56, "share_of_its_oxygens_on_Hf": 0.5}, "Lu": {"effective_coordination_number": 5.47, "oxygen_bond_angstrom": 2.199, "share_of_its_oxygens_on_Si": 0.36, "share_of_its_oxygens_on_Hf": 0.57}}, "Si_O_Si_bridges": 39, "oxygens_on_one_Si": 18, "O_O_bonds": 0}, "structure_from_the_learned_potentials": {"cell_angstrom": [10.5, 10.5, 31.0], "elements": "O O Si Si O O O O O Si O O O Si Si Si O O Si O Si O O Si O Si O Si O O O O O O O Si Si O Si O Si Si Si O O O Si Si O Si O O O O Si O O Si O O O O O O Si O O O O O Si O Hf O O O O Hf Hf Hf O O O O O Hf O Hf O Hf O O O O Hf Hf O O Hf O O O Hf Hf Hf O O O O Hf O O Hf O O Hf Hf O O O O O O O O Hf O Hf O O O O Hf O O O Hf Hf O Hf O O Hf O O Lu O O O O O Lu O Eu O Eu O Lu Eu O O O Eu O O O O Eu Eu O O Lu Lu Lu", "tags": "010111000101001111101011001110110110000000100001010000011011101101010011221212221111212121112222121211121222112221121122122111121112122122211212111111111111111111111111111111", "positions_angstrom": [[4.548, 9.423, 6.424], [9.841, 3.358, 9.565], [1.286, 8.733, 9.033], [0.558, 2.348, 9.961], [1.481, 3.933, 18.02], [4.023, 2.434, 10.964], [8.358, 1.677, 8.594], [8.595, 7.397, 7.887], [8.01, 4.345, 7.699], [4.944, 5.541, 10.111], [7.079, 8.586, 5.934], [10.486, 1.227, 10.955], [4.397, 6.359, 8.81], [4.321, 5.8, 7.314], [4.49, 6.908, 14.78], [0.845, 10.495, 11.643], [8.475, 8.001, 10.346], [7.152, 3.511, 15.839], [0.903, 7.794, 16.304], [0.946, 1.65, 8.576], [9.343, 7.03, 9.299], [2.76, 8.645, 8.345], [5.996, 1.43, 9.834], [6.611, 8.637, 13.864], [8.089, 6.135, 5.708], [7.242, 4.876, 6.354], [7.209, 8.641, 12.339], [4.836, 2.54, 9.599], [5.299, 7.715, 13.611], [6.336, 0.711, 5.452], [6.058, 6.524, 10.767], [3.727, 5.081, 11.148], [6.229, 2.314, 7.491], [9.682, 4.735, 15.65], [3.084, 3.284, 13.08], [0.662, 1.818, 6.965], [0.393, 9.435, 6.358], [3.767, 2.085, 8.426], [6.037, 2.273, 5.894], [2.039, 2.406, 6.389], [8.977, 3.139, 8.163], [6.831, 1.205, 8.492], [7.389, 7.292, 11.368], [0.237, 0.528, 6.059], [6.647, 10.227, 7.871], [4.456, 2.57, 5.753], [3.451, 2.866, 7.008], [1.872, 2.131, 13.543], [1.895, 8.942, 5.916], [3.066, 3.617, 11.462], [9.952, 2.892, 6.88], [6.951, 3.549, 5.382], [3.434, 4.455, 7.29], [9.718, 8.455, 5.765], [8.378, 7.651, 6.3], [6.24, 10.07, 14.53], [1.611, 3.37, 10.731], [3.227, 8.516, 6.771], [0.04, 9.593, 12.654], [8.131, 6.279, 12.368], [2.239, 1.348, 14.926], [3.613, 6.975, 6.444], [2.846, 4.203, 15.63], [5.447, 4.07, 9.545], [6.135, 9.835, 6.373], [9.084, 5.609, 9.905], [0.512, 7.299, 9.209], [10.029, 7.745, 17.313], [0.296, 9.447, 7.971], [5.799, 5.492, 6.748], [8.675, 3.55, 15.087], [1.45, 9.588, 10.408], [1.237, 0.168, 24.088], [5.072, 8.922, 23.609], [6.173, 7.238, 21.902], [10.368, 0.172, 25.561], [6.275, 1.928, 19.2], [9.074, 1.917, 25.189], [1.236, 7.168, 24.087], [9.074, 8.916, 25.191], [0.452, 0.186, 21.783], [6.334, 5.292, 19.755], [8.529, 9.236, 20.223], [4.237, 10.224, 17.505], [5.117, 7.171, 25.567], [8.289, 8.595, 16.72], [7.928, 0.167, 25.617], [2.144, 7.11, 20.183], [2.349, 1.918, 23.805], [10.131, 5.46, 21.586], [0.574, 5.622, 19.833], [0.517, 2.006, 19.945], [10.369, 7.171, 25.562], [7.928, 3.668, 25.616], [3.821, 8.916, 25.192], [6.485, 7.168, 24.093], [3.594, 7.288, 21.494], [10.321, 5.424, 23.604], [7.088, 0.112, 19.899], [7.597, 1.918, 23.805], [5.772, 8.871, 19.72], [7.078, 7.319, 17.822], [3.119, 5.038, 17.373], [1.236, 3.668, 24.088], [1.729, 0.26, 19.822], [7.928, 7.167, 25.618], [5.117, 0.17, 25.566], [7.597, 5.419, 23.804], [3.097, 2.054, 19.632], [9.966, 2.062, 21.577], [7.599, 8.917, 23.805], [5.117, 3.67, 25.567], [3.821, 5.417, 25.193], [0.93, 7.158, 21.982], [1.302, 0.48, 17.962], [3.822, 1.917, 25.194], [4.784, 8.303, 17.944], [3.314, 10.13, 20.911], [10.322, 8.922, 23.605], [5.071, 5.423, 23.61], [0.863, 8.804, 19.997], [10.368, 3.669, 25.56], [2.676, 3.669, 25.616], [9.146, 10.088, 15.786], [4.476, 8.131, 15.911], [1.873, 3.555, 19.927], [1.015, 3.708, 21.892], [6.486, 0.167, 24.094], [6.282, 10.421, 21.773], [3.149, 5.159, 19.892], [4.75, 3.771, 17.394], [2.676, 0.168, 25.616], [10.064, 8.778, 21.469], [10.321, 1.923, 23.603], [2.35, 8.918, 23.801], [8.932, 6.989, 21.377], [9.073, 5.418, 25.19], [6.485, 3.668, 24.093], [5.07, 1.923, 23.609], [7.295, 3.477, 20.178], [8.953, 3.883, 21.34], [2.676, 7.168, 25.615], [4.756, 9.01, 21.555], [2.349, 5.418, 23.803], [3.075, 8.151, 18.841], [6.46, 5.198, 17.397], [8.368, 3.597, 13.514], [1.631, 9.187, 15.986], [9.261, 2.125, 15.697], [8.333, 4.382, 18.526], [5.132, 1.564, 15.851], [4.531, 1.751, 18.052], [3.054, 6.493, 14.274], [3.884, 10.232, 15.399], [7.754, 7.945, 14.845], [9.435, 4.546, 11.817], [5.402, 5.668, 15.338], [0.467, 0.655, 16.105], [10.162, 5.226, 17.716], [0.319, 5.903, 12.619], [1.665, 6.48, 16.975], [7.286, 10.177, 17.69], [9.688, 7.705, 13.202], [1.986, 0.911, 12.427], [0.64, 3.137, 13.584], [6.276, 3.718, 21.882], [8.319, 1.536, 20.643], [4.889, 5.423, 21.414], [4.829, 3.555, 15.027], [4.609, 6.307, 17.838], [0.297, 7.185, 14.941], [7.291, 7.276, 20.08], [1.279, 5.258, 14.387], [7.365, 1.026, 15.904]]}, "structure_after_r2SCAN": {"cell_angstrom": [10.5, 10.5, 31.0], "elements": "O O Si Si O O O O O Si O O O Si Si Si O O Si O Si O O Si O Si O Si O O O O O O O Si Si O Si O Si Si Si O O O Si Si O Si O O O O Si O O Si O O O O O O Si O O O O O Si O Hf O O O O Hf Hf Hf O O O O O Hf O Hf O Hf O O O O Hf Hf O O Hf O O O Hf Hf Hf O O O O Hf O O Hf O O Hf Hf O O O O O O O O Hf O Hf O O O O Hf O O O Hf Hf O Hf O O Hf O O Lu O O O O O Lu O Eu O Eu O Lu Eu O O O Eu O O O O Eu Eu O O Lu Lu Lu", "tags": "010111000101001111101011001110110110000000100001010000011011101101010011221212221111212121112222121211121222112221121122122111121112122122211212111111111111111111111111111111", "positions_angstrom": [[4.548, 9.423, 6.424], [9.831, 3.369, 9.554], [1.286, 8.733, 9.033], [0.523, 2.34, 9.954], [1.013, 3.935, 18.013], [4.004, 2.429, 11.015], [8.358, 1.677, 8.594], [8.595, 7.397, 7.887], [8.01, 4.345, 7.699], [4.892, 5.537, 10.129], [7.079, 8.586, 5.934], [10.418, 1.212, 10.925], [4.397, 6.359, 8.81], [4.321, 5.8, 7.314], [4.224, 6.942, 14.808], [0.762, 10.481, 11.629], [8.419, 7.994, 10.386], [6.836, 3.543, 15.862], [0.573, 7.804, 16.436], [0.946, 1.65, 8.576], [9.32, 7.038, 9.324], [2.76, 8.645, 8.345], [5.989, 1.434, 9.834], [6.391, 8.668, 13.898], [8.089, 6.135, 5.708], [7.242, 4.876, 6.354], [7.053, 8.637, 12.391], [4.809, 2.528, 9.635], [5.058, 7.774, 13.668], [6.336, 0.711, 5.452], [5.969, 6.546, 10.792], [3.673, 5.056, 11.158], [6.229, 2.314, 7.491], [9.38, 4.698, 15.552], [2.912, 3.262, 13.106], [0.662, 1.818, 6.965], [0.393, 9.435, 6.358], [3.767, 2.085, 8.426], [6.037, 2.273, 5.894], [2.039, 2.406, 6.389], [8.977, 3.139, 8.163], [6.831, 1.205, 8.492], [7.296, 7.307, 11.392], [0.237, 0.528, 6.059], [6.647, 10.227, 7.871], [4.456, 2.57, 5.753], [3.451, 2.866, 7.008], [1.636, 2.144, 13.509], [1.895, 8.942, 5.916], [3.006, 3.597, 11.485], [9.952, 2.892, 6.88], [6.951, 3.549, 5.382], [3.434, 4.455, 7.29], [9.718, 8.455, 5.765], [8.378, 7.651, 6.3], [6.005, 10.109, 14.558], [1.594, 3.332, 10.709], [3.227, 8.516, 6.771], [-0.056, 9.606, 12.652], [7.988, 6.28, 12.411], [1.871, 1.405, 14.938], [3.613, 6.975, 6.444], [2.483, 4.265, 15.732], [5.416, 4.063, 9.582], [6.135, 9.835, 6.373], [9.03, 5.616, 9.913], [0.512, 7.299, 9.209], [9.634, 7.749, 17.328], [0.296, 9.447, 7.971], [5.799, 5.492, 6.748], [8.326, 3.532, 15.059], [1.412, 9.586, 10.415], [0.677, 0.2, 24.086], [4.512, 8.954, 23.607], [5.631, 7.286, 21.92], [9.809, 0.204, 25.559], [5.771, 1.944, 19.26], [8.514, 1.95, 25.186], [0.676, 7.2, 24.085], [8.514, 8.949, 25.189], [-0.045, 0.202, 21.818], [5.912, 5.334, 19.798], [8.021, 9.279, 20.3], [3.864, 10.289, 17.478], [4.557, 7.203, 25.565], [7.895, 8.638, 16.822], [7.369, 0.2, 25.615], [1.623, 7.172, 20.102], [1.789, 1.95, 23.802], [9.652, 5.484, 21.581], [0.083, 5.633, 19.838], [0.05, 1.992, 19.959], [9.81, 7.203, 25.56], [7.369, 3.701, 25.613], [3.261, 8.949, 25.19], [5.926, 7.2, 24.091], [3.033, 7.349, 21.44], [9.762, 5.456, 23.602], [6.589, 0.153, 19.951], [7.037, 1.951, 23.803], [5.289, 8.918, 19.744], [6.746, 7.312, 17.901], [2.725, 5.058, 17.513], [0.676, 3.7, 24.086], [1.287, 0.281, 19.844], [7.368, 7.2, 25.616], [4.557, 0.202, 25.564], [7.038, 5.451, 23.802], [2.652, 2.133, 19.66], [9.485, 2.084, 21.579], [7.04, 8.95, 23.803], [4.558, 3.702, 25.565], [3.261, 5.45, 25.191], [0.427, 7.187, 21.962], [1.023, 0.583, 17.967], [3.262, 1.949, 25.192], [4.298, 8.384, 17.981], [2.82, 10.228, 20.986], [9.762, 8.955, 23.603], [4.511, 5.455, 23.608], [0.348, 8.856, 19.983], [9.809, 3.702, 25.558], [2.116, 3.701, 25.613], [8.795, 10.124, 15.932], [4.056, 8.15, 15.932], [1.357, 3.562, 19.91], [0.509, 3.735, 21.898], [5.926, 0.199, 24.092], [5.754, 10.45, 21.806], [2.625, 5.192, 19.801], [4.372, 3.822, 17.468], [2.117, 0.2, 25.614], [9.57, 8.803, 21.475], [9.762, 1.955, 23.6], [1.79, 8.951, 23.799], [8.446, 6.999, 21.344], [8.513, 5.45, 25.188], [5.925, 3.701, 24.091], [4.51, 1.956, 23.607], [6.826, 3.489, 20.219], [8.477, 3.902, 21.351], [2.116, 7.2, 25.612], [4.234, 9.041, 21.56], [1.789, 5.451, 23.801], [2.628, 8.366, 18.927], [6.038, 5.246, 17.488], [8.024, 3.529, 13.485], [1.21, 9.224, 16.045], [8.92, 2.11, 15.674], [7.85, 4.345, 18.551], [4.812, 1.616, 15.895], [4.07, 1.804, 18.071], [2.869, 6.387, 14.202], [3.597, 10.299, 15.318], [7.48, 7.979, 14.933], [9.27, 4.479, 11.862], [5.159, 5.76, 15.45], [0.13, 0.663, 16.132], [9.681, 5.234, 17.676], [0.155, 5.938, 12.638], [1.363, 6.607, 17.275], [6.884, 10.213, 17.758], [9.532, 7.734, 13.297], [1.885, 0.904, 12.438], [0.418, 3.167, 13.416], [5.783, 3.732, 21.902], [7.83, 1.562, 20.68], [4.337, 5.426, 21.385], [4.52, 3.636, 15.029], [4.186, 6.384, 17.921], [0.144, 7.052, 15.069], [6.785, 7.334, 20.134], [1.068, 5.228, 14.361], [7.019, 1.065, 15.984]]}, "run_times": ["melt and quench of 2 cells with the learned potential PET-MAD, 64 runs (174 atoms): 2,977 to 5,186 s each on 4 vCPUs (AMD EPYC, Intel Xeon).", "r²SCAN relaxation in VASP, 128 runs (174 atoms): 2,202 to 7,858 s each on 16 vCPUs (AMD EPYC, Intel Xeon).", "HSE06 single point in VASP, 4 runs (174 atoms): 1,638 to 2,605 s each on 16 vCPUs (AMD EPYC, Intel Xeon)."]}